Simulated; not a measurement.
{"formula": "Tl2Cu2Zr3S8", "space_group": "C2/m", "property": "refractive index and optical absorption", "method": {"name": "r²SCAN by independent particles, moved to HSE06's gap, without excitons, local fields, phonons or spin–orbit coupling", "program": "dft", "known_error": "In our tests on 54 crystals with direct gaps over 1.2 eV, it missed the refractive index measured below the gap by 3% on average, while Abbe numbers were about a quarter too high, and absorption near the edge was often only half the measured."}, "notes": ["If p, d or f levels of Tl form a band edge, spin–orbit coupling mixes them, which can brighten a weak or forbidden transition, though not one that parity forbids, and can shrink the spread between polarisations.", "The onsets share the error of HSE06's gap. In our tests on nine compounds of Cu with an early transition metal, HSE06 was usually too wide, by 0.3 eV on average, and in two such oxides of Ag it was within 0.25.", "Coordinates of k are in the reciprocal axes of the conventional cell.", "The remaining notes are on the crystal's structure and ground state.", "r²SCAN puts Cu's and Ag's filled d levels too high, so such a compound's gap is typically 0.6 to 1.1 eV too narrow, and can close."], "caution": "Some of these results are doubtful; see the notes after them.", "values": {"refractive_index_at_long_wavelengths": 2.84, "electronic_permittivity": 8.07, "refractive_index_at_589_nm": 3.27, "refractive_index_at_589_nm_by_polarisation": {"at 10° from a": 3.1, "along b": 3.23, "at 35° from c": 3.47}, "birefringence_at_long_wavelengths": 0.275, "birefringence_at_589_nm": 0.366, "abbe_number": null, "onset_of_direct_absorption_at_1_per_μm_eV": 1.82, "onset_above_band_gap_eV": 0.17, "onset_of_direct_absorption_at_10_per_μm_eV": 2.7, "direct_absorption_at_589_nm_per_μm": 4.2, "efficiency_of_an_ideal_solar_cell_0.5_μm_thick_by_direct_absorption_percent": 23.1}, "structure": {"cell": {"a": 14.325, "b": 3.718, "c": 14.003, "beta": 114.42}, "sites": [["Tl", "4i", 0.1722, 0, 0.8005], ["Cu", "4i", 0.4557, 0, 0.8052], ["Zr", "2a", 0, 0, 0], ["Zr", "4i", 0.1566, 0, 0.3804], ["S", "4i", 0.1415, 0, 0.1905], ["S", "4i", 0.205, 0, 0.5793], ["S", "4i", 0.3981, 0, 0.0436], ["S", "4i", 0.4763, 0, 0.6521]], "relaxed_in": "r²SCAN", "starting_structure": "a calculated one from the Materials Project"}, "ground_state": {"method": "r²SCAN", "program": "dft", "energy_above_hull_meV_per_atom": 0, "magnetic_order": "none"}, "notes_on_the_results": {"notes": ["Every transition is moved up by 0.64 eV, which makes the least direct gap 1.74 eV, as in HSE06. The band gap in HSE06 is 1.65 eV, and without phonons nothing is absorbed between the two.", "The transition across r²SCAN's least direct gap, at a point near k = (0.48, 0, −0.23), is weak: its Kane energy 2|p|²/m is 0.03 eV, as a mean over polarisations. The first transition at that point whose mean Kane energy is 1 eV or more lies 1.59 eV higher.", "Some polarisation reaches 1 per μm at 1.77 eV, and at 2.04 eV all of them do, a spread of 0.27 eV. The first polarisation lies along b and the last at 5° from a, 90° apart.", "Up to 9 eV, the mean ε₂, smoothed by 0.1 eV, has peaks of 12 at 3.5 eV and 9.1 at 6.6 eV.", "Light of 589 nm lies above the direct gap, so the index there is the real part of a complex one, which we haven't tested and which can change fast with the wavelength. The mean index rises by 0.2601 from 656 to 486 nm, for an Abbe number of 8.7, which doesn't count, since the crystal absorbs at or near those wavelengths.", "Sunlight (AM1.5G) offers 23.9 mA/cm² above the band gap of 1.65 eV, of which a film 500 nm thick on a mirror, with no reflection at its front, absorbs 18.6 by direct transitions. With only the radiative loss of a perfect absorber with that gap, a film's efficiency would be 23.1%."]}, "run_times": {"this_property": ["HSE06 single point with band energies (15 atoms, 48 k-points, bands at 5 k-points): 35 s on 16 vCPUs (Intel Xeon).", "r²SCAN single point with independent-particle optics (15 atoms, 54 k-points, 153 bands, k·p interpolation between the k-points): 2.8 min on 4 vCPUs (Intel Xeon).", "r²SCAN single point with independent-particle optics (15 atoms, 54 k-points, 1 k-point for the optics, 37 empty bands): 47 s on 4 vCPUs (Intel Xeon).", "Together these used 24 vCPU-minutes."]}}